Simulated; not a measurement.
{"formula": "Hf2Fe3Si", "space_group": "P6_3/mmc", "property": "orbital make-up of the electronic states", "method": {"name": "r²SCAN, with Löwdin's projections of the states", "program": "our DFT code", "known_error": "In our tests on 61 crystals, our DFT code and VASP agreed within 0.05 eV on a centre and 1 point on a share nine times in ten, but another choice of orbitals often changes a share by 10 to 60% of itself, and typically moves a centre by 0.1 eV, or by 0.3 for an early metal's d and 0.7 for a metal's p."}, "notes": ["Our DFT code projects the states on free atoms' orbitals, made orthogonal by Löwdin's method, and our own script averages over energy, so counts and shares are approximate.", "A shell's centre is the mean energy of the middle 80% of its filled states, over all its element's atoms, and its marks are the means around their 10% and 90% points. Its count includes its share of the bonds, so a formally empty shell has one too.", "Energies are from the Fermi level, and states are counted down to −12 eV, or −17 for Hf 5d and Si 3p. A shell may have gaps between its marks, so its centre is a mean and needn't be a level. Weight in a distant band can pull a mark far out, and the centre too.", "Densities of states are of both spins, and are converged to about 5%, except beside narrow peaks and in dips. Those at the Fermi level are averaged over about 0.1 eV, so beside a steep edge they take in its tail.", "The rest of the states lies in shells that aren't named, such as most elements' outer s, or in no orbital, as between the atoms. Most metals' empty p shells aren't projected on, so their neighbours' counts and shares take in part of that weight.", "These states are calculated without spin–orbit coupling, which would split Hf 5d.", "The remaining notes are on the crystal's structure and ground state.", "r²SCAN can give a metal moments that are too large, or that the real one lacks, and can choose the wrong order."], "values": {"filled_shells": {"Hf 5d": {"electrons_per_atom": 3.2, "centre_eV": -2.53, "lower_mark_eV": -5.6, "upper_mark_eV": -0.7}, "Fe 3d": {"electrons_per_atom": 6.8, "centre_eV": -2.45, "lower_mark_eV": -4.3, "upper_mark_eV": -0.9}, "Si 3p": {"electrons_per_atom": 3.2, "centre_eV": -3.99, "lower_mark_eV": -6.2, "upper_mark_eV": -1.2}}, "states_at_the_fermi_level_per_eV_per_atom": 0.35, "mean_states_per_eV_per_atom_in_ranges_from_the_fermi_level": {"−1.5 to 0 eV": 0.85, "−0.3 to 0 eV": 0.35, "0 to 0.3 eV": 0.4, "0 to 1.5 eV": 0.87}, "shares_at_the_fermi_level_percent": {"Fe 3d": 46, "Hf 5d": 35, "Si 3p": 7, "the rest": 11}, "states_at_the_fermi_level_per_eV_per_atom_of_its_element": {"Hf 5d": 0.37, "Fe 3d": 0.32, "Si 3p": 0.15}}, "structure": {"cell": {"a": 4.936, "c": 8.052}, "sites": [["Hf", "4f", "1/3", "2/3", 0.0636], ["Fe", "6h", 0.8303, 0.6606, 0.25], ["Si", "2a", 0, 0, 0]], "relaxed_in": "r²SCAN", "starting_structure": "a calculated one from the Materials Project"}, "ground_state": {"method": "r²SCAN", "program": "our DFT code", "energy_above_hull_meV_per_atom": 0, "magnetic_order": "ferromagnetic"}, "notes_on_the_results": {"notes": ["Within 1.5 eV of the Fermi level the density of states, per eV and atom and averaged over about 0.1 eV, is highest (1.59) at the lower end of that range. Within 1.5 eV of the Fermi level it is lowest (0.33) at −0.10 eV."]}, "run_times": {"this_property": ["Our DFT code, r²SCAN single point with density of states (12 atoms, 320 k-points, 1,800-point k-mesh for the density of states, spin-polarised): 39 s on 16 vCPUs (AMD EPYC)."]}}